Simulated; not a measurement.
{"title": "On bare monoclinic ZrO₂(-111), WF₆ converts the oxide: one Zr atom leaves with F ligands, and the rest of the reagent stays", "sort": "conversion", "process": "A model of a step in thermal atomic layer etching. Materials and reagents are varied systematically, so this pair needn't be a known or workable etch.", "surface": "bare monoclinic ZrO₂(-111). The reacting atom is one of the top Zr atoms, chosen for its low coordination. It starts with 6 O as neighbours.", "notation": "Each energy is that of its equation's right side less the left, so it's negative where energy is released. What isn't in square brackets is a gas.", "series": [{"series": "On oxides, WF₆ converts the oxide: a metal atom leaves with F ligands, and the rest of the reagent stays", "what_changes": "the surface", "here": "bare monoclinic ZrO₂(-111)"}, {"series": "On bare monoclinic ZrO₂(-111), a reagent converts the oxide: one Zr atom leaves with F ligands, and the rest of the reagent stays", "what_changes": "the reagent", "here": "WF₆"}], "method": {"slab": "The slab was cut from the bulk crystal, with 3 trilayers, of which the lowest is held. Its back is bare and relaxed. For this record DFT relaxed all but the 36 held atoms of the slab's 108 (Zr₃₆O₇₂), in a periodic cell of 11.97 by 12.18 Å at 114° (1.33 nm²) that is 27.5 Å high.", "dft": "Plane-wave PAW DFT in our DFT code, with a cutoff of 570 eV (around which the plane waves fade out), the Γ point alone, Gaussian smearing of 0.02 eV and a dipole correction. Each gas is one molecule in a box, at the same cutoff. Structures were converged on r²SCAN+rVV10's own forces, to 0.03 eV/Å unless a doubt says otherwise, by our optimiser, in which a learned potential only chooses the next point. Each energy is then a single point with a search for lower electronic states, magnetic ones included. The values in HSE06-D3(BJ), rev-vdW-DF2, RPBE and ωB97M-V are such single points on r²SCAN+rVV10's structures, and not those methods' own minima or saddles. RPBE has no dispersion term, so can put a state that dispersion binds, as it does a large adsorbed molecule, far too high.", "search": "Each changed surface was searched with the potential PET-MAD-S 1.6, learned from r²SCAN without spin, with D3(BJ) added, in 432 relaxations from random starts, short hot dynamics, ligands placed anew and hops of anions. Only forms in which every ligand is whole and bonded to some metal atom or the new centre, and no other metal atom has moved by over 1.6 Å, were counted. Those counts include a deeper search, from new starts and with more moves of anions, for the surface with 1 W in place of its Zr atom, and 2 F adsorbed. Molecules' shapes and spins were searched with the learned potential OrbMol-v2. DFT relaxed the lowest one or few of each, and its own lowest is given. A lower form may exist."}, "known_errors": ["This sort of step hasn't been checked against measurements on surfaces.", "A search with twice the effort and another seed led DFT to a form of one of the changed surfaces over 0.1 eV lower in 11 of 46 repeated cases (by up to 1.33 eV). Those repeats were made without any deeper search. On halides, slabs with 1.5 to 2.1 times the atoms changed 12 cases' energies by 0.076 eV on average (2.1% of their mean size), and by at most 0.22. VASP, on the same structures and where it found the same total moments, changed 26 cases' energies by 0.035 eV on average (1.3% of their mean size), and by at most 0.18. A finer k-mesh changed 24 cases' energies by 0.007 eV on average (0.2% of their mean size), and by at most 0.08.", "With two or more ligands on the atom, one search alone can miss a far lower form. ", "Molecules and crystals passed our check of the changes between like cases, against measured or tabulated enthalpies, which include the vibrations that these energies lack. r²SCAN+rVV10's mean errors, with their shares of the enthalpies' mean size, were 0.17 eV (5%) for 19 sublimations of halides, 0.10 eV (9%) for 13 gaseous dimers and adducts, 0.31 eV (33%) for 9 gas reactions that each exchange two to four F for Cl (half of it from InF₃ alone) and 0.33 eV (35%) for 4 reactions that form gaseous acetylacetonates. In the first two groups its values mostly lie above the enthalpies. On r²SCAN+rVV10's structures the four shares were 4, 8, 50 and 52% in HSE06-D3(BJ); 11, 10, 39 and 46% in rev-vdW-DF2; 43, 42, 41 and 53% in RPBE; 4, 5, 35 and 24% in ωB97M-V.", "Energies are electronic ones, extrapolated to no smearing, with no zero-point, thermal or entropy terms and no spin–orbit coupling. They hold for this slab and coverage, and the slab's size wasn't varied for this case.", "These are differences between minima. No barrier was calculated, nor any decomposition of the ligands, and each gas is the one written molecule, though some would condense or form larger ones.", "A conversion counts from the free reagent and the bare surface, so it includes the binding of all that stays. The merely adsorbed reagent may lie far lower, so a negative value doesn't show that the oxide is etched."], "values": [{"quantity": "energy of the conversion", "definition": "[the starting surface] + WF₆ → [the surface with 1 W in place of its Zr atom, and 2 F adsorbed] + ZrF₄", "eV": {"r²SCAN+rVV10": -1.58, "HSE06-D3(BJ)": -1.79, "rev-vdW-DF2": -1.61, "RPBE": -1.61, "ωB97M-V": -1.84}, "agreement": "The 4 methods with dispersion agree on the sign, and span 0.26 eV, or 16% of r²SCAN+rVV10's value. RPBE, without dispersion, has the same sign as r²SCAN+rVV10."}], "notes": ["In the converted surface, 1 of the surface's own O has changed site. That state's energy includes this, on which the methods can differ much."], "states": {"about": "All of these are r²SCAN+rVV10's, unless a key names another method. An atom's number is its place in the cell, and a bonded neighbour is any atom within about 1.3 times the sum of the covalent radii. A slab's gap and edges are those of the whole thin slab at its k-points, surface states and underside included, so they aren't the material's own. Where a molecule has no bound empty level, its LUMO is a state of its box. The dipole is the whole cell's, and is positive where its positive end is on top. Numbers differ from state to state. Positions are those of the reacting atom, its ligands and their bonded neighbours, or of the atoms around a vacancy, with the vacuum along +z.", "each": [{"state": "the starting surface", "formula": "Zr₃₆O₇₂", "bonded_neighbours_Å": {"Zr99": "O106 1.98, O75 2.00, O96 2.13, O78 2.26, O105 2.27, O102 2.28"}, "bonds_that_tie_it_to_the_surface_Å": {"Zr99": [1.98, 2.0, 2.13, 2.26, 2.27, 2.28]}, "bader_charges_e": {"Zr99": 2.65}, "gap_eV": {"r²SCAN+rVV10": 4.17, "HSE06-D3(BJ)": 5.26}, "band_edges_from_the_vacuum_eV": {"r²SCAN+rVV10": {"highest_filled": -6.88, "lowest_empty": -2.71}, "HSE06-D3(BJ)": {"highest_filled": -7.57, "lowest_empty": -2.31}}, "dipole_e_Å": 0.0, "positions_Å": "O75 -0.26 2.79 12.31; O78 -3.07 3.64 12.66; O96 0.11 5.24 13.88; Zr99 -1.19 3.55 13.91; O102 -2.42 1.66 14.27; O105 -2.34 5.45 14.36; O106 0.34 2.67 14.81"}, {"state": "WF₆", "formula": "WF₆", "bonded_neighbours_Å": {"W1": "F2 1.84, F3 1.84, F7 1.84, F5 1.84, F4 1.84, F6 1.84"}, "bader_charges_e": {"W1": 3.51, "F7": -0.58}}, {"state": "the surface with 1 W in place of its Zr atom, and 2 F adsorbed", "formula": "WZr₃₅O₇₂F₂", "other_starts_relaxed_by_dft_lie_higher_by_eV": [0.15, 0.15, 0.21, 0.21, 0.21, 0.22], "bonded_neighbours_Å": {"W108": "O104 1.72, O105 1.80, O96 1.91, O75 2.11, O101 2.12, O78 2.21"}, "bonds_that_tie_it_to_the_surface_Å": {"W108": [1.8, 1.91, 2.11, 2.12, 2.21]}, "ligands'_bonds_to_metal_atoms_Å": ["F: F109–Zr88 1.92", "F: F110–Zr84 2.19, F110–Zr93 2.08"], "bader_charges_e": {"W108": 3.05, "F109": -0.71, "F110": -0.76, "sum over the ligands": -1.46}, "gap_eV": {"r²SCAN+rVV10": 3.9, "HSE06-D3(BJ)": 5.0}, "band_edges_from_the_vacuum_eV": {"r²SCAN+rVV10": {"highest_filled": -7.54, "lowest_empty": -3.64}, "HSE06-D3(BJ)": {"highest_filled": -8.27, "lowest_empty": -3.27}}, "dipole_e_Å": -0.48, "positions_Å": "O75 -0.29 2.54 12.35; O78 -2.92 3.75 12.80; Zr84 -4.27 5.59 13.40; Zr88 2.02 5.70 13.56; Zr93 -1.15 7.09 13.57; O96 -0.37 5.06 13.68; O101 -2.24 1.55 14.04; O104 -2.14 3.72 15.45; O105 0.34 2.65 14.80; W108 -1.16 3.37 14.09; F109 1.70 5.74 15.46; F110 -2.59 6.11 14.70"}, {"state": "ZrF₄", "formula": "ZrF₄", "bonded_neighbours_Å": {"Zr1": "F5 1.90, F3 1.90, F2 1.90, F4 1.90"}, "bader_charges_e": {"Zr1": 2.75, "F2": -0.69, "F3": -0.69, "F4": -0.69, "F5": -0.69}, "homo_lumo_gap_eV": {"r²SCAN+rVV10": 8.62, "HSE06-D3(BJ)": 10.13}, "positions_Å": "Zr1 8.29 8.17 8.05; F2 6.61 7.51 8.66; F3 9.40 6.71 7.57; F4 8.02 9.29 6.55; F5 9.12 9.16 9.45"}]}, "run_times": ["r²SCAN+rVV10 relaxation in our DFT code, with the learned potential PET-MAD choosing the steps, 8 runs (108 to 110 atoms): 32 to 515 s each on 16 vCPUs (AMD EPYC, Intel Xeon, Intel Xeon 6975P-C).", "r²SCAN+rVV10 single point in our DFT code, with a search for lower electronic states, 8 runs (108 to 110 atoms): 66 to 160 s each on 16 vCPUs (AMD EPYC, Intel Xeon, Intel Xeon 6975P-C).", "search for low forms with the learned potential PET-MAD and D3(BJ), 3 runs (110 to 111 atoms): 1,126 to 2,501 s each on 16 vCPUs (AMD EPYC, Intel Xeon).", "search for low forms with the learned potential PET-MAD and D3(BJ), 2 runs (108 to 111 atoms): 1,792 to 2,085 s each on 32 vCPUs (AMD EPYC, Intel Xeon).", "rev-vdW-DF2 single point in our DFT code, with a search for lower electronic states, 2 runs (108 to 110 atoms): 32 to 75 s each on 16 vCPUs (AMD EPYC, Intel Xeon).", "RPBE single point in our DFT code, with a search for lower electronic states, 2 runs (108 to 110 atoms): 24 to 54 s each on 16 vCPUs (AMD EPYC, Intel Xeon).", "HSE06-D3(BJ) single point in our DFT code, with a search for lower electronic states (108 atoms): 20 s on one H200.", "ωB97M-V single point in our DFT code, with a search for lower electronic states (108 atoms): 36 s on one H200.", "search for a molecule's low forms with the learned potential OrbMol-v2, 2 runs (5 to 7 atoms): 13 to 25 s each on 8 vCPUs (AMD EPYC, Intel Xeon).", "r²SCAN+rVV10 relaxation of a molecule in our DFT code, with the learned potential OrbMol-v2 choosing the steps, 2 runs (5 to 7 atoms): 17 s each on 16 vCPUs (AMD EPYC).", "r²SCAN+rVV10 single point of a molecule in our DFT code, with a search for lower electronic states, 2 runs (5 to 7 atoms): 41 to 44 s each on 8 vCPUs (AMD EPYC).", "rev-vdW-DF2 single point of a molecule in our DFT code, with a search for lower electronic states, 2 runs (5 to 7 atoms): 20 to 24 s each on 8 vCPUs (AMD EPYC).", "RPBE single point of a molecule in our DFT code, with a search for lower electronic states, 2 runs (5 to 7 atoms): 12 to 15 s each on 8 vCPUs (AMD EPYC).", "HSE06-D3(BJ) single point of a molecule in our DFT code, with a search for lower electronic states, 2 runs (5 to 7 atoms): 8 to 12 s each on one H200.", "ωB97M-V single point of a molecule in our DFT code, with a search for lower electronic states, 2 runs (5 to 7 atoms): 12 to 14 s each on one H200.", "HSE06-D3(BJ) single point in our DFT code, with a search for lower electronic states (110 atoms): 727 s on 16 vCPUs (AMD EPYC).", "ωB97M-V single point in our DFT code, with a search for lower electronic states (110 atoms): 2,557 s on 16 vCPUs (AMD EPYC)."]}